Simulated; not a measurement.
{"title": "On β-ZrF₄(100) with one added ZrF₄ unit, one Zr atom takes 2 PEt₃", "sort": "ligand addition", "process": "A model of a step in thermal atomic layer etching. Materials and reagents are varied systematically, so this pair needn't be a known or workable etch.", "surface": "β-ZrF₄(100) with one added ZrF₄ unit. The reacting atom is the added Zr. As prepared it has 6 F as neighbours, of which 2 F are terminal. But the starting surface here is a rebuilt form that a search found, 0.06 eV below the prepared one in r²SCAN+rVV10, in which the Zr atom has 6 F as neighbours.", "notation": "Each energy is that of its equation's right side less the left, so it's negative where energy is released. What isn't in square brackets is a gas. PEt₃ is triethylphosphine.", "series": [{"series": "On fluorides and fluorinated surfaces, a metal atom takes 2 PEt₃", "what_changes": "the surface", "here": "β-ZrF₄(100) with one added ZrF₄ unit"}, {"series": "On β-ZrF₄(100) with one added ZrF₄ unit, one Zr atom takes 2 of a neutral base", "what_changes": "the ligand", "here": "PEt₃"}, {"series": "On β-ZrF₄(100) with one added ZrF₄ unit, one Zr atom takes one PEt₃ after another", "what_changes": "their number", "here": 2}], "method": {"slab": "The slab was cut from the crystal, at r²SCAN+rVV10's lattice, as a stoichiometric and nonpolar one whose ending the learned potential PET-MAD chose. Both its sides were relaxed in r²SCAN+rVV10 before its lowest atoms were held. One formula unit was then put on top, in the lowest place that the potential found, as a model of a rough surface. A search with that potential then led to a lower form of its top, which DFT confirmed and relaxed. For this record DFT relaxed all but the 54 held atoms of the slab's 165 (Zr₃₃F₁₃₂), in a periodic cell of 12.59 by 12.59 Å at 75° (1.54 nm²) that is 35 Å high.", "dft": "Plane-wave PAW DFT in our DFT code, with a cutoff of 570 eV (around which the plane waves fade out), the Γ point alone, Gaussian smearing of 0.02 eV and a dipole correction. Each gas is one molecule in a box, at the same cutoff. Structures were converged on r²SCAN+rVV10's own forces, to 0.03 eV/Å unless a doubt says otherwise, by our optimiser, in which a learned potential only chooses the next point. Each energy is then a single point with a search for lower electronic states, magnetic ones included. The values in HSE06-D3(BJ), rev-vdW-DF2, RPBE and ωB97M-V are such single points on r²SCAN+rVV10's structures, and not those methods' own minima or saddles. RPBE has no dispersion term, so can put a state that dispersion binds, as it does a large adsorbed molecule, far too high.", "search": "Each changed surface was searched with the potential PET-MAD-S 1.6, learned from r²SCAN without spin, with D3(BJ) added, in 144 to 528 relaxations from random starts, short hot dynamics, ligands placed anew and hops of anions. Only forms in which every ligand is whole and bonded to the reacting atom, and no other metal atom has moved by over 1.6 Å, were counted. Those counts include a deeper search, from new starts and with more moves of anions, for the surface with 2 PEt₃ on its Zr atom and the surface without its Zr atom and 4 F. The vacancy was also searched without the limit on moves, which gained 0.1 eV at most. More starts were then made from these states' forms and their relatives' (with other ligands, or more or fewer, on this slab or a like one), and most were first relaxed and ranked with a second learned potential. Such a start led DFT to the given form of [the starting surface] and [the surface with 1 PEt₃ on its Zr atom]. This record's counts and times leave out that ranking, and the starts that weren't kept. Molecules' shapes and spins were searched with the learned potential OrbMol-v2. DFT relaxed the lowest one or few of each, and its own lowest is given. A lower form may exist.", "crystal": "The bulk crystal is ZrF₄ in the space group C2/c, relaxed in r²SCAN+rVV10, with a 3×3×4 mesh of k-points."}, "known_errors": ["This sort of step hasn't been checked against measurements on surfaces.", "A search with twice the effort and another seed led DFT to a form of one of the changed surfaces over 0.1 eV lower in 11 of 46 repeated cases (by up to 1.33 eV). Those repeats were made without any deeper search. On halides, slabs with 1.5 to 2.1 times the atoms changed 12 cases' energies by 0.076 eV on average (2.1% of their mean size), and by at most 0.22. VASP, on the same structures and where it found the same total moments, changed 26 cases' energies by 0.035 eV on average (1.3% of their mean size), and by at most 0.18. A finer k-mesh changed 24 cases' energies by 0.007 eV on average (0.2% of their mean size), and by at most 0.08.", "With two or more ligands on the atom, one search alone can miss a far lower form. ", "Molecules and crystals passed our check of the changes between like cases, against measured or tabulated enthalpies, which include the vibrations that these energies lack. r²SCAN+rVV10's mean errors, with their shares of the enthalpies' mean size, were 0.17 eV (5%) for 19 sublimations of halides, 0.10 eV (9%) for 13 gaseous dimers and adducts, 0.31 eV (33%) for 9 gas reactions that each exchange two to four F for Cl (half of it from InF₃ alone) and 0.33 eV (35%) for 4 reactions that form gaseous acetylacetonates. In the first two groups its values mostly lie above the enthalpies. On r²SCAN+rVV10's structures the four shares were 4, 8, 50 and 52% in HSE06-D3(BJ); 11, 10, 39 and 46% in rev-vdW-DF2; 43, 42, 41 and 53% in RPBE; 4, 5, 35 and 24% in ωB97M-V.", "Energies are electronic ones, extrapolated to no smearing, with no zero-point, thermal or entropy terms and no spin–orbit coupling. They hold for this slab and coverage, and the slab's size wasn't varied for this case.", "These are differences between minima. No barrier was calculated, nor any decomposition of the ligands, and each gas is the one written molecule, though some would condense or form larger ones."], "doubts": ["Some of these results are doubtful; see the notes after them."], "values": [{"quantity": "energy to take up the last ligand", "definition": "[the surface with 1 PEt₃ on its Zr atom] + PEt₃ → [the surface with 2 PEt₃ on its Zr atom]", "eV": {"r²SCAN+rVV10": -1.21, "HSE06-D3(BJ)": -1.33, "rev-vdW-DF2": -1.24, "RPBE": -0.51, "ωB97M-V": -1.22}, "agreement": "The 4 methods with dispersion agree on the sign, and span 0.12 eV, or 10% of r²SCAN+rVV10's value. RPBE, without dispersion, has the same sign as r²SCAN+rVV10."}, {"quantity": "energy for the atom to leave with its ligands", "definition": "[the surface with 2 PEt₃ on its Zr atom] → [the surface without its Zr atom and 4 F] + ZrF₄(PEt₃)₂", "eV": {"r²SCAN+rVV10": 3.03, "HSE06-D3(BJ)": 2.81, "rev-vdW-DF2": 2.3, "RPBE": -0.17, "ωB97M-V": 3.01}, "agreement": "The 4 methods with dispersion agree on the sign, and span 0.73 eV, or 24% of r²SCAN+rVV10's value. RPBE, without dispersion, has the opposite sign to r²SCAN+rVV10."}, {"quantity": "energy for the atom to leave as its plain halide", "definition": "[the starting surface] → [the surface without its Zr atom and 4 F] + ZrF₄", "eV": {"r²SCAN+rVV10": 2.1, "HSE06-D3(BJ)": 1.54, "rev-vdW-DF2": 1.21, "RPBE": -0.87, "ωB97M-V": 2.12}, "agreement": "The 4 methods with dispersion agree on the sign, and span 0.91 eV, or 43% of r²SCAN+rVV10's value. RPBE, without dispersion, has the opposite sign to r²SCAN+rVV10."}, {"quantity": "energy of the whole removal from this site", "definition": "[the starting surface] + 2 PEt₃ → [the surface without its Zr atom and 4 F] + ZrF₄(PEt₃)₂", "eV": {"r²SCAN+rVV10": 0.24, "HSE06-D3(BJ)": -0.3, "rev-vdW-DF2": -0.37, "RPBE": -1.48, "ωB97M-V": 0.32}, "agreement": "The 4 methods with dispersion disagree on the sign, and span 0.69 eV, at least twice the size of r²SCAN+rVV10's value. RPBE, without dispersion, has the opposite sign to r²SCAN+rVV10."}, {"quantity": "energy of the whole removal from the bulk crystal", "definition": "[one Zr atom's share of the bulk crystal] + 2 PEt₃ → ZrF₄(PEt₃)₂", "eV": {"r²SCAN+rVV10": 0.73, "HSE06-D3(BJ)": 0.45, "rev-vdW-DF2": 0.3, "RPBE": -0.23, "ωB97M-V": 0.83}, "agreement": "The 4 methods with dispersion agree on the sign, and span 0.53 eV, or 73% of r²SCAN+rVV10's value. RPBE, without dispersion, has the opposite sign to r²SCAN+rVV10."}], "notes": ["HSE06-D3(BJ), rev-vdW-DF2 and above all RPBE put the prepared surface below the rebuilt one, which shifts their values wherever only one side is rebuilt.", "In the search for the surface with 1 PEt₃ on its Zr atom, the learned potential met a form 0.68 eV below the given one, in which a ligand broke up or bonded to another atom than a metal's, and which DFT didn't calculate. That form was passed over, so the state may be metastable.", "With 1 PEt₃, 1 of the surface's own F has gone to a new site, and that state's energy includes this, on which the methods can differ much.", "In the search for the surface with 2 PEt₃ on its Zr atom, the learned potential met a form 0.61 eV below its own lowest, in which a ligand broke up or bonded to another atom than a metal's, and which DFT didn't calculate. That form was passed over, so the state may be metastable.", "With 2 PEt₃, 1 of the surface's own F has gone to a new site, and that state's energy includes this, on which the methods can differ much."], "states": {"about": "All of these are r²SCAN+rVV10's, unless a key names another method. An atom's number is its place in the cell, and a bonded neighbour is any atom within about 1.3 times the sum of the covalent radii. A slab's gap and edges are those of the whole thin slab at its k-points, surface states and underside included, so they aren't the material's own. Where a molecule has no bound empty level, its LUMO is a state of its box. The dipole is the whole cell's, and is positive where its positive end is on top. Numbers differ from state to state. Positions are those of the reacting atom, its ligands and their bonded neighbours, or of the atoms around a vacancy, with the vacuum along +z.", "each": [{"state": "the starting surface", "formula": "Zr₃₃F₁₃₂", "other_starts_relaxed_by_dft_lie_higher_by_eV": [0.06], "bonded_neighbours_Å": {"Zr161": "F164 1.88, F146 2.00, F165 2.04, F162 2.07, F141 2.07, F163 2.08"}, "bonds_that_tie_it_to_the_surface_Å": {"Zr161": [2.0, 2.04, 2.07, 2.07, 2.08]}, "bader_charges_e": {"Zr161": 2.88}, "gap_eV": {"r²SCAN+rVV10": 5.35, "HSE06-D3(BJ)": 6.89}, "band_edges_from_the_vacuum_eV": {"r²SCAN+rVV10": {"highest_filled": -10.2, "lowest_empty": -4.84}, "HSE06-D3(BJ)": {"highest_filled": -11.37, "lowest_empty": -4.48}}, "dipole_e_Å": 0.36, "positions_Å": "F141 9.02 8.54 17.37; F146 10.94 7.50 18.76; Zr161 9.47 8.69 19.39; F162 7.69 9.72 19.18; F163 10.50 10.39 18.79; F164 9.75 8.88 21.24; F165 8.31 7.00 19.41"}, {"state": "the surface with 1 PEt₃ on its Zr atom", "formula": "Zr₃₃PC₆H₁₅F₁₃₂", "other_starts_relaxed_by_dft_lie_higher_by_eV": [0.04, 0.13, 0.13, 0.16], "bonded_neighbours_Å": {"Zr161": "F162 1.91, F163 1.98, F146 2.03, F165 2.05, F141 2.09, P166 2.76"}, "bonds_that_tie_it_to_the_surface_Å": {"Zr161": [1.98, 2.03, 2.05, 2.09]}, "ligands'_bonds_to_metal_atoms_Å": ["PEt₃: P166–Zr161 2.76"], "rise_from_its_starting_place_Å": 0.33, "bader_charges_e": {"Zr161": 2.74, "P166": 1.57, "sum over the ligands": 0.29}, "gap_eV": {"r²SCAN+rVV10": 3.32, "HSE06-D3(BJ)": 4.27}, "dipole_e_Å": 1.34}, {"state": "the surface with 2 PEt₃ on its Zr atom", "formula": "Zr₃₃P₂C₁₂H₃₀F₁₃₂", "other_starts_relaxed_by_dft_lie_higher_by_eV": [0.01, 0.06, 0.32, 0.33, 0.39, 0.4], "bonded_neighbours_Å": {"Zr161": "F162 1.93, F164 1.94, F165 2.09, F146 2.17, F141 2.28, P166 2.79, P188 2.82"}, "bonds_that_tie_it_to_the_surface_Å": {"Zr161": [2.09, 2.17, 2.28]}, "ligands'_bonds_to_metal_atoms_Å": ["PEt₃: P166–Zr161 2.79", "PEt₃: P188–Zr161 2.82"], "rise_from_its_starting_place_Å": 0.83, "bader_charges_e": {"Zr161": 2.66, "P166": 1.58, "P188": 1.56, "sum over the ligands": 0.49}, "gap_eV": {"r²SCAN+rVV10": 2.28, "HSE06-D3(BJ)": 3.2}, "band_edges_from_the_vacuum_eV": {"r²SCAN+rVV10": {"highest_filled": -5.85, "lowest_empty": -3.57}, "HSE06-D3(BJ)": {"highest_filled": -6.42, "lowest_empty": -3.22}}, "dipole_e_Å": 1.45, "positions_Å": "F141 7.46 9.75 19.20; F146 8.62 7.31 18.89; Zr161 9.31 8.88 20.21; F162 10.97 9.52 20.98; F164 7.91 8.34 21.45; F165 9.97 9.81 18.46; P166 8.68 11.25 21.54; C167 9.07 11.04 23.33; C168 10.55 11.18 23.68; C169 9.63 12.72 21.02; C170 9.28 14.04 21.70; C171 6.92 11.75 21.57; C172 5.97 10.70 22.15; H173 8.48 11.78 23.89; H174 8.69 10.06 23.62; H175 10.71 10.92 24.73; H176 11.17 10.52 23.07; H177 10.90 12.20 23.53; H178 10.68 12.46 21.15; H179 9.49 12.81 19.94; H180 8.27 14.37 21.45; H181 9.37 13.98 22.79; H182 9.96 14.82 21.35; H183 6.85 12.68 22.15; H184 6.64 12.01 20.55; H185 6.23 10.44 23.18; H186 5.99 9.78 21.56; H187 4.95 11.08 22.15; P188 10.38 6.74 21.69; C189 10.23 7.23 23.47; C190 8.85 7.05 24.11; C191 9.47 5.16 21.57; C192 10.01 3.99 22.40; C193 12.16 6.31 21.61; C194 13.12 7.49 21.78; H195 10.54 8.28 23.53; H196 10.98 6.66 24.02; H197 8.86 7.43 25.13; H198 8.08 7.58 23.55; H199 8.57 6.00 24.15; H200 8.44 5.39 21.83; H201 9.46 4.89 20.51; H202 10.99 3.68 22.04; H203 9.34 3.14 22.31; H204 10.10 4.24 23.46; H205 12.33 5.56 22.39; H206 12.33 5.82 20.65; H207 13.00 8.22 20.98; H208 12.96 8.01 22.73; H209 14.15 7.13 21.76"}, {"state": "PEt₃", "formula": "PC₆H₁₅", "other_starts_relaxed_by_dft_lie_higher_by_eV": [0.1], "bader_charges_e": {"P1": 1.51}}, {"state": "the surface without its Zr atom and 4 F", "formula": "Zr₃₂F₁₂₈", "other_starts_relaxed_by_dft_lie_higher_by_eV": [0.28], "bonded_neighbours_Å": {"F141": "Zr21 1.88", "F160": "Zr23 1.87", "Zr21": "F141 1.88, F142 1.91, F114 2.12, F111 2.14, F127 2.17, F110 2.21, F128 2.25", "Zr30": "F147 1.87, F128 2.02, F117 2.04, F134 2.04, F139 2.05, F109 2.12", "Zr26": "F148 1.87, F118 2.07, F122 2.08, F120 2.08, F125 2.10, F126 2.15, F121 2.20", "Zr22": "8 F at 2.07 to 2.14"}, "gap_eV": {"r²SCAN+rVV10": 5.56, "HSE06-D3(BJ)": 7.06}, "dipole_e_Å": 0.02, "positions_Å": "Zr21 5.99 9.62 17.95; Zr22 8.85 8.41 15.14; Zr26 12.36 7.21 17.04; Zr30 7.30 5.73 17.91; F141 6.92 10.15 19.50; F160 11.33 11.30 18.92"}, {"state": "ZrF₄(PEt₃)₂", "formula": "ZrP₂C₁₂H₃₀F₄", "other_starts_relaxed_by_dft_lie_higher_by_eV": [0.06], "bonded_neighbours_Å": {"Zr1": "F2 1.93, F4 1.93, F3 1.97, F5 1.97, P6 2.88, P28 2.88"}, "bader_charges_e": {"Zr1": 2.69, "F2": -0.72, "F3": -0.75, "F4": -0.72, "F5": -0.75, "P6": 1.55, "P28": 1.55}, "homo_lumo_gap_eV": {"r²SCAN+rVV10": 4.64, "HSE06-D3(BJ)": 5.52}, "positions_Å": "Zr1 11.80 11.23 11.08; F2 12.82 10.66 12.62; F3 10.63 12.54 11.97; F4 12.90 12.45 10.07; F5 12.02 9.63 9.96; P6 9.74 9.61 12.29; C7 10.14 9.39 14.07; C8 10.18 10.71 14.83; C9 8.07 10.37 12.30; C10 7.02 9.72 13.19; C11 9.47 7.89 11.71; C12 10.75 7.06 11.73; H13 11.13 8.93 14.10; H14 9.43 8.69 14.52; H15 10.47 10.54 15.87; H16 10.89 11.41 14.39; H17 9.20 11.20 14.84; H18 8.22 11.42 12.56; H19 7.73 10.37 11.25; H20 6.84 8.68 12.92; H21 6.07 10.25 13.11; H22 7.32 9.74 14.24; H23 8.69 7.42 12.30; H24 9.10 7.97 10.68; H25 11.54 7.55 11.16; H26 11.11 6.92 12.75; H27 10.58 6.07 11.31; P28 9.95 11.64 8.92; C29 10.88 12.26 7.46; C30 11.93 11.27 6.97; C31 9.11 10.12 8.31; C32 8.39 10.22 6.97; C33 8.59 12.87 9.10; C34 9.11 14.24 9.51; H35 11.37 13.18 7.79; H36 10.18 12.52 6.67; H37 12.49 11.69 6.14; H38 12.64 11.02 7.77; H39 11.48 10.33 6.63; H40 9.89 9.35 8.29; H41 8.42 9.82 9.10; H42 7.59 10.96 7.00; H43 7.93 9.26 6.72; H44 9.07 10.47 6.16; H45 8.02 12.93 8.17; H46 7.91 12.48 9.87; H47 9.69 14.18 10.43; H48 9.73 14.68 8.73; H49 8.27 14.93 9.68"}, {"state": "ZrF₄", "formula": "ZrF₄", "bonded_neighbours_Å": {"Zr1": "F5 1.90, F3 1.90, F2 1.90, F4 1.90"}, "bader_charges_e": {"Zr1": 2.75, "F5": -0.69}}]}, "notes_on_the_results": {"doubts": ["In the surface with 2 PEt₃ on its Zr atom the ligands come within 2.8 Å of their periodic images, so its energy is that of a crowded layer."]}, "run_times": ["r²SCAN+rVV10 relaxation in our DFT code, with the learned potential PET-MAD choosing the steps, 18 runs (160 to 209 atoms): 61 to 478 s each on 16 vCPUs (AMD EPYC, AMD EPYC 9755, Intel Xeon).", "r²SCAN+rVV10 single point in our DFT code, with a search for lower electronic states, 18 runs (160 to 209 atoms): 142 to 633 s each on 16 vCPUs (AMD EPYC, AMD EPYC 9755, Intel Xeon, Intel Xeon 6975P-C, Intel Xeon Platinum 8259CL, Intel Xeon Platinum 8488C).", "search for low forms with the learned potential PET-MAD and D3(BJ), 7 runs (160 to 209 atoms): 2,609 to 7,710 s each on 16 vCPUs (AMD EPYC, Intel Xeon).", "search for low forms with the learned potential PET-MAD and D3(BJ) (165 atoms): 3,458 s on 32 vCPUs (AMD EPYC).", "rev-vdW-DF2 single point in our DFT code, with a search for lower electronic states, 5 runs (160 to 209 atoms): 90 to 234 s each on 16 vCPUs (AMD EPYC, AMD EPYC 9755).", "RPBE single point in our DFT code, with a search for lower electronic states, 5 runs (160 to 209 atoms): 77 to 169 s each on 16 vCPUs (AMD EPYC, AMD EPYC 9755).", "HSE06-D3(BJ) single point in our DFT code, with a search for lower electronic states, 3 runs (165 to 209 atoms): 23 to 28 s each on one H100.", "ωB97M-V single point in our DFT code, with a search for lower electronic states, 3 runs (165 to 209 atoms): 79 to 81 s each on one H100.", "search for a molecule's low forms with the learned potential OrbMol-v2, 3 runs (5 to 49 atoms): 13 to 303 s each on 8 vCPUs (AMD EPYC, Intel Xeon).", "r²SCAN+rVV10 relaxation of a molecule in our DFT code, with the learned potential OrbMol-v2 choosing the steps, 5 runs (5 to 49 atoms): 17 to 132 s each on 16 vCPUs (AMD EPYC, Intel Xeon).", "r²SCAN+rVV10 single point of a molecule in our DFT code, with a search for lower electronic states, 3 runs (5 to 22 atoms): 44 to 63 s each on 8 vCPUs (AMD EPYC).", "rev-vdW-DF2 single point of a molecule in our DFT code, with a search for lower electronic states, 2 runs (5 to 22 atoms): 20 to 40 s each on 8 vCPUs (AMD EPYC).", "RPBE single point of a molecule in our DFT code, with a search for lower electronic states, 2 runs (5 to 22 atoms): 12 to 18 s each on 8 vCPUs (AMD EPYC).", "HSE06-D3(BJ) single point of a molecule in our DFT code, with a search for lower electronic states, 2 runs (5 to 22 atoms): 12 to 15 s each on one H200.", "ωB97M-V single point of a molecule in our DFT code, with a search for lower electronic states, 2 runs (5 to 22 atoms): 14 to 21 s each on one H200.", "HSE06-D3(BJ) single point in our DFT code, with a search for lower electronic states, 2 runs (160 atoms): 21 to 22 s each on one H200.", "ωB97M-V single point in our DFT code, with a search for lower electronic states, 2 runs (160 atoms): 59 to 61 s each on one H200.", "r²SCAN+rVV10 single point of a molecule in our DFT code, with a search for lower electronic states, 2 runs (49 atoms): 196 to 279 s each on 16 vCPUs (Intel Xeon).", "rev-vdW-DF2 single point of a molecule in our DFT code, with a search for lower electronic states (49 atoms): 115 s on 16 vCPUs (Intel Xeon).", "RPBE single point of a molecule in our DFT code, with a search for lower electronic states (49 atoms): 52 s on 16 vCPUs (AMD EPYC 9755).", "HSE06-D3(BJ) single point of a molecule in our DFT code, with a search for lower electronic states (49 atoms): 18 s on one H100.", "ωB97M-V single point of a molecule in our DFT code, with a search for lower electronic states (49 atoms): 37 s on one H100.", "r²SCAN+rVV10 single point of the bulk crystal in our DFT code, with a search for lower electronic states (30 atoms): 18 s on 16 vCPUs (AMD EPYC).", "rev-vdW-DF2 single point of the bulk crystal in our DFT code, with a search for lower electronic states (30 atoms): 11 s on 16 vCPUs (AMD EPYC).", "RPBE single point of the bulk crystal in our DFT code, with a search for lower electronic states (30 atoms): 10 s on 16 vCPUs (AMD EPYC).", "HSE06-D3(BJ) single point of the bulk crystal in our DFT code, with a search for lower electronic states (30 atoms): 23 s on one H200.", "ωB97M-V single point of the bulk crystal in our DFT code, with a search for lower electronic states (30 atoms): 36 s on one H200."]}